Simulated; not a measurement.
{"formula": "K2TaF7", "space_group": "P2_1/c", "property": "refractive index and optical absorption", "method": {"name": "r²SCAN by independent particles, moved to HSE06's gap, without excitons, local fields, phonons or spin–orbit coupling", "program": "dft", "known_error": "In our tests on 54 crystals with direct gaps over 1.2 eV, it missed the refractive index measured below the gap by 3% on average, while Abbe numbers were about a quarter too high, and absorption near the edge was often only half the measured."}, "notes": ["The onsets share the error of HSE06's gap. We have no test on such crystals, and in our tests on other compounds of early transition metals HSE06 was usually wider than the measured gap, mostly an edge of absorption, by 0.4 to 1.0 eV.", "Coordinates of k are in the reciprocal axes of the conventional cell.", "The remaining notes are on the crystal's structure and ground state.", "The gap of a halide in r²SCAN is typically 25 to 35% too narrow, by our tests."], "caution": "Some of these results are doubtful; see the notes after them.", "structure": {"cell": {"a": 5.784, "b": 12.664, "c": 8.505, "beta": 89.95}, "sites": [["K", "4e", 0.2361, 0.2173, 0.0553], ["K", "4e", 0.2367, 0.56, 0.1798], ["Ta", "4e", 0.2742, 0.6289, 0.7199], ["F", "4e", 0.0435, 0.6075, 0.8884], ["F", "4e", 0.0443, 0.744, 0.6981], ["F", "4e", 0.1938, 0.6256, 0.4986], ["F", "4e", 0.2076, 0.0216, 0.2081], ["F", "4e", 0.4343, 0.0768, 0.8697], ["F", "4e", 0.4635, 0.7423, 0.2069], ["F", "4e", 0.4656, 0.6101, 0.9088]], "relaxed_in": "r²SCAN", "starting_structure": "a measured one from the Crystallography Open Database"}, "values": {"refractive_index_at_long_wavelengths": 1.47, "electronic_permittivity": 2.16, "refractive_index_at_589_nm": 1.48, "birefringence_at_long_wavelengths": 0.005, "birefringence_at_589_nm": 0.006, "abbe_number": 81, "onset_of_direct_absorption_at_1_per_μm_eV": 7.96, "onset_above_band_gap_eV": 0.0, "onset_of_direct_absorption_at_10_per_μm_eV": 8.52, "direct_absorption_at_589_nm_per_μm": 0, "efficiency_of_an_ideal_solar_cell_0.5_μm_thick_by_direct_absorption_percent": 0.0}, "measured": ["Measured: refractive index 1.414 (single crystal, at 589 nm, least principal value).", "Measured: refractive index 1.418 (single crystal, at 589 nm, greatest principal value)."], "ground_state": {"method": "r²SCAN", "program": "dft", "energy_above_hull_meV_per_atom": 0, "magnetic_order": "none"}, "notes_on_the_results": {"notes": ["Every transition is moved up by 1.58 eV, which makes the least direct gap 7.96 eV, as in HSE06. That is also its band gap.", "The transition across r²SCAN's least direct gap, at the zone-boundary point k = (0.5, 0, 0), is weak: its Kane energy 2|p|²/m is 0.03 eV, as a mean over polarisations. Several states lie at each end, and the Kane energy is summed over those at one end. The first transition at that point whose mean Kane energy is 1 eV or more lies 1.06 eV higher.", "Some polarisation reaches 1 per μm at 7.96 eV, and at 8.07 eV all of them do, a spread of 0.11 eV. The first polarisation lies at 40° from a and the last at 41° from a, 81° apart.", "Up to 15 eV, the mean ε₂, smoothed by 0.1 eV, has 5 peaks, of which the lowest in energy and the most prominent are 2.9 at 9.5 eV, 2.1 at 11.5 eV, 2.6 at 12.1 eV and 2.9 at 13.3 eV.", "Spin–orbit coupling, which is left out, narrows the least direct gap by 0.07 eV, and may move the onsets by as much."]}, "run_times": {"this_property": ["HSE06 single point with band energies (40 atoms, 12 k-points, bands at 6 k-points): 31 s on 32 vCPUs (AMD EPYC).", "r²SCAN single point with independent-particle optics (40 atoms, 36 k-points, 18-point k-mesh for the optics, 318 bands, k·p interpolation between the k-points): 46 s on 16 vCPUs (AMD EPYC).", "r²SCAN single point with independent-particle optics (40 atoms, 36 k-points, 1 k-point for the optics, 107 empty bands): 35 s on 16 vCPUs (AMD EPYC).", "Together these used 38 vCPU-minutes."]}}